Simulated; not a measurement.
{"formula": "Ba2Au5Al5", "space_group": "Amm2", "property": "Mössbauer parameters", "of": {"nucleus": "197Au"}, "method": {"name": "r²SCAN", "program": "dft", "known_error": "Those of linear gold(I) were 11 to 38% too small, and those of square-planar gold(III) up to 1.9 mm/s off, most of all where the measured one is near zero."}, "notes": ["Spin–orbit coupling is left out, which can move the gradients at and beside Au. In our tests it moved some heavy elements' by next to nothing, and Bi's in Bi₂Se₃ by over half.", "Where the asymmetry is near 1, the signs and Vzz's axis say little.", "The line was fitted to shifts from −1.47 to +2.45 mm/s, so one outside that range may be further off."], "values": {"sites": {"Au1": {"isomer_shift_mm_per_s": null, "quadrupole_splitting_mm_per_s": 1.45, "Vzz_1e21_V_per_m2": 13.0, "asymmetry": 0.56, "Vzz_axis": "along c"}, "Au2": {"isomer_shift_mm_per_s": null, "quadrupole_splitting_mm_per_s": 3.01, "Vzz_1e21_V_per_m2": 26.2, "asymmetry": 0.71, "Vzz_axis": "at 81° to its shortest bond (to Al)"}, "Au3": {"isomer_shift_mm_per_s": null, "quadrupole_splitting_mm_per_s": -2.43, "Vzz_1e21_V_per_m2": -20.4, "asymmetry": 0.88, "Vzz_axis": "at 33° to its shortest bond (to Al)"}}}, "structure": {"cell": {"a": 5.553, "b": 11.03, "c": 8.402}, "sites": [["Ba", "2a", 0, 0, 0], ["Ba", "2b", 0.5, 0, 0.3276], ["Au", "2a", 0, 0, 0.596], ["Au", "4d", 0, 0.1942, 0.3598], ["Au", "4e", 0.5, 0.1897, 0.9289], ["Al", "2b", 0.5, 0, 0.7469], ["Al", "8f", 0.2489, 0.2016, 0.6446]], "relaxed_in": "r²SCAN", "starting_structure": "a calculated one, made by putting other elements into a structure from the Materials Project or the Crystallography Open Database and relaxing it with the learned potential PET-OMat"}, "ground_state": {"method": "r²SCAN", "program": "dft", "energy_above_hull_meV_per_atom": 0, "magnetic_order": "none"}, "notes_on_the_results": {"notes": ["The parameters are for atoms at rest. Velocities are for the γ ray of 77.3 keV. The splitting has the sign of eQVzz, for the ground level's tabulated quadrupole moment Q of +547 mb (Stone, IAEA, INDC(NDS)-0833, 2021). A site's number counts its element's sites in the structure's order.", "At Au1 the isomer shift comes out as +3.74 mm/s.", "At Au2 the isomer shift comes out as +4.34 mm/s.", "At Au3 the isomer shift comes out as +4.38 mm/s.", "By Löwdin's projections in the DFT code, Au1's d orbitals hold 9.59 electrons, and dxy + dx²−y² − (dxz + dyz)/2 − dz² is −0.10, with z along the axis of Vzz; Au2's d orbitals hold 9.63 electrons, and dxy + dx²−y² − (dxz + dyz)/2 − dz² is −0.09, with z along the axis of Vzz; Au3's d orbitals hold 9.60 electrons, and dxy + dx²−y² − (dxz + dyz)/2 − dz² is +0.09, with z along the axis of Vzz. These counts move charge from anions to cations, so they compare only between sites with like neighbours, and to about 0.03 electron. A positive imbalance makes Vzz more positive, but uneven p orbitals, which aren't counted, often outweigh it.", "The isomer shift is against a source in Pt, from the density at the nucleus by a straight line that is fitted to the measured shifts of 12 sites. It misses those by nearly a fifth of their range, so the shift isn't given as a value."]}, "run_times": {"this_property": ["r²SCAN single point with electric field gradients (12 atoms, 720 k-points): 71 s on 4 vCPUs (Intel Xeon).", "r²SCAN single point with electric field gradients on a coarser k-mesh as a check (12 atoms, 360 k-points): 1.7 min on 4 vCPUs (Intel Xeon).", "r²SCAN single point (12 atoms, 360 k-points): 28 s on 16 vCPUs (AMD EPYC).", "Together these used 19 vCPU-minutes."]}}